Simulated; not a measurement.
{"material": "amorphous Al₀.₆Lu₀.₄O₁.₅ on GaSb", "family": "amorphous insulators on silicon, germanium and other cubic channels", "design": {"channel": "GaSb", "host": "Al", "guest": "Lu", "share": 0.4, "nitrogen": 0}, "what": "one periodic stack of amorphous Al₀.₆Lu₀.₄O₁.₅ and GaSb(001), with two interfaces", "formula": "Al41Ga48Lu27O114Sb40", "method": "A stack is periodic, with two abrupt interfaces on GaSb(001), and has no native oxide, interlayer, hydrogen or fixed charge. Both of the channel's faces end in Ga. The insulator has just enough extra anions to take the electrons of the faces' cut bonds. The insulator was melted and quenched between the faces by the learned potential PET-MAD, with every mass set to 25 u, under restraints that keep the channel whole, its back bonds free of anions, the anions apart and the film unpolarised. Then r²SCAN relaxed it for up to about eight steps at one k-point, with the channel's inner planes held, and lined up the two sides by the potentials at their atoms. The insulator's edges are medians over 6 cells of the glass alone, which PET-MAD quenched and r²SCAN relaxed. They are from PBE0 with 1/ε∞ of exact exchange, in one snapshot of PET-MAD's zero-point and 300 K vibrations. The channel's edges are HSE06's at r²SCAN's lattice, with the valence edge raised as spin–orbit coupling raises r²SCAN's. The code is our DFT code, but for the channel's lattice and spin–orbit shift and the glass's ε∞, which are VASP's.", "check_against_measurements": {"summary": "This method failed its check, against internal photoemission from one group on 12 channels and photoemission from seven groups on silicon. Between channels, a change in the insulator's conduction edge over the channel's valence edge was 0.68 eV off (root mean square), where 0.5 was allowed and predicting no change gives 0.70. A change of insulator was 0.69 eV off for electrons, against 0.64, and 0.87 for holes, against 0.92. Without silica, both were about twice as far off as predicting no change. Against internal photoemission, the conduction edges of insulators other than silica lay 0.5 eV too low on silicon, on average, and 0.5 eV too high on germanium. Barriers for holes were 0.7 eV too high on average, and Al₂O₃'s and HfO₂'s on silicon 0.9 to 2.3 eV too high. Nine of the alloy channels weren't compared, SiGe among them. The channel's gap, which the barrier for electrons subtracts, is unchecked, as are the density, the permittivity and the bonds.", "properties": {}}, "caveats": ["The potential feels no long-range field, and it sets where the ions near the interface end up, and so the interface's dipole. Melting eight pairs again in r²SCAN moved their mean barriers by up to 0.7 eV, and the standard errors leave that out.", "A stack has a gap if r²SCAN gives it over 0.3 eV at its one k-point. The others are averaged in, and the mean is unsound if they are the majority.", "By our own rule, a cell is partly crystallised if its cations' strongest Bragg peak is over half a perfect crystal's. Glassy ones have 0.15 to 0.4 of it, and some lie between.", "The hybrid's gaps of these glasses can miss those of real films by about 2 eV either way. Silica's is 9.9 eV against a measured 8.9 (Afanas'ev and Stesmans, 2000)."], "against_photoemission": "This very pair wasn't compared. In the check's Al₂O₃ on GaSb, the insulator's conduction edge over the channel's valence edge is within 0.1 eV of one group's measured value, and the barrier for holes is 1.14 eV above what follows from that group's gap of the insulator. This design may miss by another amount.", "this_stack": {"electron_barrier_ev": 2.673, "hole_barrier_ev": 3.286, "r2scan_gap_at_one_k_point_ev": 1.1}, "mean_of_all_stacks": {"electron_barrier_ev": 2.357, "hole_barrier_ev": 3.603, "percent_with_a_gap": 100.0}, "partly_crystallised": false, "strongest_bragg_peak_of_the_cations": 0.196, "mean_atom_of_the_channel_faces": {"bonds_to_insulator_anions": 1.875, "bonds_to_insulator_cations": 0.125, "bonds_along_the_face": 0.0, "share_with_under_four_bonds": 0.125}, "largest_force_left_ev_angstrom": 0.077, "quench_ps": 14.1, "structure_from_learned_potential": {"lattice_angstrom": [[12.272, 0.0, 0.0], [0.0, 12.272, 0.0], [0.0, 0.0, 33.333]], "sites_fractional": [["Ga", 0.0445, 0.0111, 0.4658], ["Ga", 0.2587, 0.2743, 0.4542], ["Ga", 0.023, 0.5135, 0.474], ["Ga", 0.2817, 0.7916, 0.4592], ["Ga", 0.4818, 0.9745, 0.4609], ["Ga", 0.734, 0.2169, 0.4673], ["Ga", 0.4791, 0.4676, 0.4474], ["Ga", 0.7384, 0.7443, 0.4481], ["Sb", 0.1067, 0.3794, 0.4157], ["Sb", 0.3743, 0.1217, 0.416], ["Sb", 0.1309, 0.8778, 0.4121], ["Sb", 0.3698, 0.6297, 0.4145], ["Sb", 0.6397, 0.3635, 0.4136], ["Sb", 0.8821, 0.1155, 0.4193], ["Sb", 0.6205, 0.8826, 0.4096], ["Sb", 0.8884, 0.6201, 0.4179], ["Ga", 0.9937, 0.247, 0.3693], ["Ga", 0.253, 0.0039, 0.3672], ["Ga", 0.9999, 0.749, 0.3684], ["Ga", 0.2437, 0.499, 0.3698], ["Ga", 0.5012, 0.2466, 0.3691], ["Ga", 0.7559, 0.0043, 0.3677], ["Ga", 0.4965, 0.7466, 0.3672], ["Ga", 0.7555, 0.5015, 0.369], ["Sb", 0.125, 0.125, 0.3221], ["Sb", 0.375, 0.375, 0.3221], ["Sb", 0.125, 0.625, 0.3221], ["Sb", 0.375, 0.875, 0.3221], ["Sb", 0.625, 0.125, 0.3221], ["Sb", 0.875, 0.375, 0.3221], ["Sb", 0.625, 0.625, 0.3221], ["Sb", 0.875, 0.875, 0.3221], ["Ga", 0.0, 0.0, 0.2761], ["Ga", 0.25, 0.25, 0.2761], ["Ga", 0.0, 0.5, 0.2761], ["Ga", 0.25, 0.75, 0.2761], ["Ga", 0.5, 0.0, 0.2761], ["Ga", 0.75, 0.25, 0.2761], ["Ga", 0.5, 0.5, 0.2761], ["Ga", 0.75, 0.75, 0.2761], ["Sb", 0.125, 0.375, 0.2301], ["Sb", 0.375, 0.125, 0.2301], ["Sb", 0.125, 0.875, 0.2301], ["Sb", 0.375, 0.625, 0.2301], ["Sb", 0.625, 0.375, 0.2301], ["Sb", 0.875, 0.125, 0.2301], ["Sb", 0.625, 0.875, 0.2301], ["Sb", 0.875, 0.625, 0.2301], ["Ga", 0.0, 0.25, 0.1841], ["Ga", 0.25, 0.0, 0.1841], ["Ga", 0.0, 0.75, 0.1841], ["Ga", 0.25, 0.5, 0.1841], ["Ga", 0.5, 0.25, 0.1841], ["Ga", 0.75, 0.0, 0.1841], ["Ga", 0.5, 0.75, 0.1841], ["Ga", 0.75, 0.5, 0.1841], ["Sb", 0.125, 0.125, 0.1381], ["Sb", 0.375, 0.375, 0.1381], ["Sb", 0.125, 0.625, 0.1381], ["Sb", 0.375, 0.875, 0.1381], ["Sb", 0.625, 0.125, 0.1381], ["Sb", 0.875, 0.375, 0.1381], ["Sb", 0.625, 0.625, 0.1381], ["Sb", 0.875, 0.875, 0.1381], ["Ga", 0.9982, 0.0001, 0.0887], ["Ga", 0.2564, 0.2449, 0.0947], ["Ga", 0.9971, 0.5003, 0.0933], ["Ga", 0.2502, 0.7508, 0.0905], ["Ga", 0.4924, 0.0078, 0.0918], ["Ga", 0.7574, 0.2464, 0.091], ["Ga", 0.4977, 0.5035, 0.0894], ["Ga", 0.7395, 0.7584, 0.0933], ["Sb", 0.1279, 0.3672, 0.0526], ["Sb", 0.3811, 0.1421, 0.0437], ["Sb", 0.1325, 0.8781, 0.0409], ["Sb", 0.3623, 0.6241, 0.0399], ["Sb", 0.6346, 0.3778, 0.0467], ["Sb", 0.8738, 0.1216, 0.0391], ["Sb", 0.611, 0.8793, 0.048], ["Sb", 0.8815, 0.6436, 0.0503], ["Ga", 0.0326, 0.2346, 0.0009], ["Ga", 0.233, 0.0411, 0.9993], ["Ga", 0.0259, 0.7253, 0.9989], ["Ga", 0.2134, 0.5029, 0.0002], ["Ga", 0.5299, 0.2506, 0.9958], ["Ga", 0.7601, 0.9639, 0.0006], ["Ga", 0.4778, 0.768, 0.9987], ["Ga", 0.7666, 0.5103, 0.007], ["O", 0.9703, 0.9866, 0.5137], ["O", 0.8504, 0.846, 0.992], ["O", 0.5579, 0.1173, 0.7163], ["Al", 0.797, 0.97, 0.8759], ["O", 0.2402, 0.2709, 0.5099], ["O", 0.6309, 0.5094, 0.9208], ["Lu", 0.7124, 0.492, 0.605], ["O", 0.7176, 0.884, 0.7243], ["Lu", 0.5635, 0.614, 0.5326], ["Al", 0.3852, 0.5686, 0.7117], ["Lu", 0.3799, 0.3375, 0.6722], ["O", 0.2081, 0.8392, 0.7495], ["Lu", 0.8906, 0.6376, 0.8199], ["O", 0.202, 0.7884, 0.5052], ["O", 0.8688, 0.0769, 0.5819], ["O", 0.5949, 0.7889, 0.5638], ["Al", 0.9207, 0.0455, 0.7007], ["O", 0.2745, 0.0195, 0.9447], ["Lu", 0.3127, 0.3422, 0.7713], ["O", 0.6807, 0.2047, 0.6571], ["O", 0.625, 0.0106, 0.7784], ["Al", 0.1915, 0.2146, 0.8534], ["Al", 0.1233, 0.604, 0.884], ["O", 0.0417, 0.9721, 0.6933], ["O", 0.7709, 0.3622, 0.7029], ["O", 0.2368, 0.6226, 0.6141], ["Lu", 0.1429, 0.9113, 0.5453], ["Lu", 0.5336, 0.9757, 0.8355], ["O", 0.2408, 0.4316, 0.9493], ["O", 0.6216, 0.373, 0.8585], ["O", 0.8916, 0.9911, 0.8354], ["Lu", 0.4123, 0.5825, 0.6069], ["Al", 0.4723, 0.5661, 0.7951], ["O", 0.1302, 0.1753, 0.6624], ["O", 0.6464, 0.1399, 0.5792], ["O", 0.5468, 0.7147, 0.8844], ["Al", 0.2633, 0.9745, 0.8407], ["O", 0.7584, 0.7464, 0.8136], ["Al", 0.1658, 0.1011, 0.9208], ["O", 0.1353, 0.3532, 0.7762], ["Al", 0.9654, 0.6798, 0.7367], ["O", 0.5044, 0.5768, 0.7426], ["Al", 0.7626, 0.5691, 0.9134], ["O", 0.8319, 0.2052, 0.5153], ["Lu", 0.466, 0.294, 0.8392], ["Al", 0.5957, 0.9684, 0.7232], ["O", 0.1078, 0.1342, 0.752], ["O", 0.0643, 0.1782, 0.8297], ["Al", 0.6515, 0.2568, 0.7051], ["O", 0.072, 0.4891, 0.5784], ["Lu", 0.942, 0.627, 0.5663], ["O", 0.2757, 0.8501, 0.5836], ["O", 0.7978, 0.7921, 0.6442], ["O", 0.094, 0.6594, 0.7129], ["O", 0.9018, 0.0148, 0.7509], ["Lu", 0.2233, 0.642, 0.5377], ["O", 0.334, 0.6996, 0.7132], ["O", 0.1518, 0.5656, 0.4901], ["O", 0.342, 0.8908, 0.8748], ["O", 0.0532, 0.4929, 0.9095], ["O", 0.0908, 0.7295, 0.5727], ["O", 0.2909, 0.2842, 0.8307], ["Al", 0.6835, 0.4819, 0.8329], ["O", 0.9937, 0.7403, 0.9449], ["Al", 0.5386, 0.618, 0.9258], ["Al", 0.387, 0.9528, 0.9215], ["O", 0.6859, 0.7247, 0.4971], ["O", 0.1278, 0.1374, 0.9739], ["O", 0.6837, 0.572, 0.6618], ["O", 0.6916, 0.2378, 0.7577], ["O", 0.5961, 0.1285, 0.9802], ["Lu", 0.1053, 0.4872, 0.7362], ["O", 0.7805, 0.333, 0.58], ["O", 0.6747, 0.892, 0.8638], ["Lu", 0.6114, 0.8399, 0.9251], ["O", 0.5897, 0.159, 0.8325], ["Al", 0.1723, 0.1614, 0.5316], ["Lu", 0.8944, 0.9122, 0.6035], ["Lu", 0.656, 0.4948, 0.7186], ["O", 0.8828, 0.8834, 0.9033], ["O", 0.8414, 0.512, 0.955], ["O", 0.2321, 0.1026, 0.575], ["O", 0.2028, 0.3837, 0.6417], ["O", 0.8526, 0.6462, 0.7084], ["Al", 0.3316, 0.4742, 0.9093], ["Al", 0.8072, 0.6523, 0.6598], ["Lu", 0.0514, 0.8323, 0.8903], ["O", 0.3998, 0.8616, 0.4824], ["O", 0.5115, 0.4799, 0.5009], ["O", 0.7362, 0.4486, 0.7848], ["Al", 0.6241, 0.739, 0.8351], ["O", 0.9511, 0.7976, 0.7676], ["O", 0.6101, 0.9525, 0.6656], ["Lu", 0.9637, 0.3591, 0.5597], ["O", 0.0758, 0.5732, 0.9877], ["O", 0.4269, 0.3806, 0.8933], ["Al", 0.2023, 0.7532, 0.7071], ["Al", 0.0822, 0.3071, 0.6524], ["O", 0.6268, 0.2176, 0.5085], ["O", 0.1517, 0.2489, 0.903], ["O", 0.9202, 0.2919, 0.7639], ["O", 0.1864, 0.8151, 0.6597], ["O", 0.5149, 0.0104, 0.9055], ["Al", 0.6941, 0.2194, 0.8643], ["O", 0.9082, 0.1842, 0.6891], ["O", 0.0594, 0.9373, 0.6009], ["O", 0.4033, 0.678, 0.5494], ["Lu", 0.444, 0.8667, 0.5506], ["Al", 0.1886, 0.1547, 0.7091], ["Al", 0.0207, 0.0457, 0.8474], ["Lu", 0.8011, 0.8996, 0.7805], ["Lu", 0.8351, 0.1878, 0.6304], ["O", 0.3718, 0.6618, 0.81], ["O", 0.2629, 0.035, 0.7004], ["Lu", 0.5599, 0.0959, 0.6371], ["O", 0.2491, 0.0921, 0.8711], ["O", 0.4081, 0.1985, 0.6339], ["O", 0.0158, 0.6769, 0.8596], ["O", 0.4012, 0.5931, 0.9223], ["Al", 0.7267, 0.7513, 0.5483], ["O", 0.4644, 0.918, 0.7305], ["O", 0.3015, 0.2411, 0.7183], ["O", 0.5332, 0.004, 0.511], ["O", 0.4515, 0.2032, 0.7793], ["Al", 0.1244, 0.3707, 0.9267], ["O", 0.8347, 0.0012, 0.6597], ["Al", 0.8599, 0.7963, 0.9434], ["Lu", 0.3894, 0.3688, 0.527], ["O", 0.9803, 0.5688, 0.7716], ["O", 0.5949, 0.5937, 0.8221], ["Al", 0.9287, 0.1094, 0.536], ["O", 0.8007, 0.264, 0.8347], ["O", 0.3078, 0.4705, 0.5707], ["Al", 0.7391, 0.8952, 0.6727], ["O", 0.1907, 0.7287, 0.8974], ["O", 0.8709, 0.5783, 0.6202], ["Al", 0.0492, 0.2405, 0.7805], ["Al", 0.5414, 0.1175, 0.542], ["Lu", 0.0685, 0.9394, 0.7582], ["O", 0.9726, 0.2982, 0.6192], ["O", 0.5105, 0.3692, 0.9655], ["O", 0.4598, 0.0287, 0.5838], ["O", 0.5476, 0.3578, 0.7014], ["O", 0.3713, 0.3702, 0.4618], ["Al", 0.6297, 0.0954, 0.93], ["O", 0.4339, 0.2145, 0.5498], ["O", 0.7016, 0.9699, 0.9495], ["O", 0.5254, 0.8179, 0.81], ["Al", 0.7212, 0.2321, 0.5495], ["O", 0.356, 0.9814, 0.8006], ["O", 0.037, 0.205, 0.54], ["O", 0.7919, 0.5412, 0.8627], ["Al", 0.9027, 0.3133, 0.7113], ["O", 0.0595, 0.0237, 0.8984], ["O", 0.2439, 0.5319, 0.8729], ["O", 0.578, 0.6951, 0.9671], ["O", 0.5485, 0.505, 0.5832], ["O", 0.1212, 0.9475, 0.8276], ["Al", 0.5612, 0.3714, 0.9157], ["O", 0.9322, 0.4956, 0.5177], ["O", 0.2849, 0.476, 0.73], ["O", 0.7334, 0.6082, 0.5593], ["Al", 0.5905, 0.1531, 0.7774], ["Al", 0.1888, 0.7593, 0.6119], ["O", 0.4429, 0.4288, 0.8008], ["O", 0.44, 0.8532, 0.9538], ["Al", 0.7894, 0.312, 0.7869], ["Lu", 0.3815, 0.8049, 0.767], ["O", 0.411, 0.5119, 0.6641], ["O", 0.0182, 0.3531, 0.9628], ["O", 0.7589, 0.709, 0.924], ["Al", 0.365, 0.1391, 0.5881], ["O", 0.6118, 0.2351, 0.9099], ["O", 0.1668, 0.0485, 0.4981], ["Lu", 0.1616, 0.9918, 0.6491], ["Lu", 0.3506, 0.7027, 0.8722], ["O", 0.858, 0.7925, 0.559], ["Al", 0.1934, 0.4834, 0.6047], ["Al", 0.9844, 0.4972, 0.9567], ["O", 0.7402, 0.0955, 0.8902], ["Lu", 0.3878, 0.0703, 0.7418], ["O", 0.0256, 0.3765, 0.6957]]}, "structure_after_r2scan": {"lattice_angstrom": [[12.272, 0.0, 0.0], [0.0, 12.272, 0.0], [0.0, 0.0, 33.333]], "sites_fractional": [["Ga", 0.0423, 0.0101, 0.4652], ["Ga", 0.2592, 0.2689, 0.4531], ["Ga", 0.025, 0.5079, 0.4746], ["Ga", 0.2788, 0.7878, 0.4587], ["Ga", 0.4798, 0.9693, 0.4616], ["Ga", 0.7351, 0.2179, 0.4675], ["Ga", 0.478, 0.464, 0.4475], ["Ga", 0.739, 0.7407, 0.4478], ["Sb", 0.1072, 0.3753, 0.4159], ["Sb", 0.3755, 0.1178, 0.4163], ["Sb", 0.1319, 0.8787, 0.4118], ["Sb", 0.3696, 0.6266, 0.4151], ["Sb", 0.6409, 0.3642, 0.4141], ["Sb", 0.8804, 0.1149, 0.4192], ["Sb", 0.6193, 0.8793, 0.41], ["Sb", 0.8928, 0.6203, 0.4185], ["Ga", 0.9931, 0.2467, 0.369], ["Ga", 0.2533, 0.0043, 0.3668], ["Ga", 0.0008, 0.7503, 0.3684], ["Ga", 0.2425, 0.4974, 0.37], ["Ga", 0.5016, 0.2458, 0.3695], ["Ga", 0.7541, 0.0021, 0.3678], ["Ga", 0.4947, 0.7444, 0.3672], ["Ga", 0.7572, 0.5026, 0.3695], ["Sb", 0.125, 0.125, 0.3221], ["Sb", 0.375, 0.375, 0.3221], ["Sb", 0.125, 0.625, 0.3221], ["Sb", 0.375, 0.875, 0.3221], ["Sb", 0.625, 0.125, 0.3221], ["Sb", 0.875, 0.375, 0.3221], ["Sb", 0.625, 0.625, 0.3221], ["Sb", 0.875, 0.875, 0.3221], ["Ga", 0.0, 0.0, 0.2761], ["Ga", 0.25, 0.25, 0.2761], ["Ga", 0.0, 0.5, 0.2761], ["Ga", 0.25, 0.75, 0.2761], ["Ga", 0.5, 0.0, 0.2761], ["Ga", 0.75, 0.25, 0.2761], ["Ga", 0.5, 0.5, 0.2761], ["Ga", 0.75, 0.75, 0.2761], ["Sb", 0.125, 0.375, 0.2301], ["Sb", 0.375, 0.125, 0.2301], ["Sb", 0.125, 0.875, 0.2301], ["Sb", 0.375, 0.625, 0.2301], ["Sb", 0.625, 0.375, 0.2301], ["Sb", 0.875, 0.125, 0.2301], ["Sb", 0.625, 0.875, 0.2301], ["Sb", 0.875, 0.625, 0.2301], ["Ga", 0.0, 0.25, 0.1841], ["Ga", 0.25, 0.0, 0.1841], ["Ga", 0.0, 0.75, 0.1841], ["Ga", 0.25, 0.5, 0.1841], ["Ga", 0.5, 0.25, 0.1841], ["Ga", 0.75, 0.0, 0.1841], ["Ga", 0.5, 0.75, 0.1841], ["Ga", 0.75, 0.5, 0.1841], ["Sb", 0.125, 0.125, 0.1381], ["Sb", 0.375, 0.375, 0.1381], ["Sb", 0.125, 0.625, 0.1381], ["Sb", 0.375, 0.875, 0.1381], ["Sb", 0.625, 0.125, 0.1381], ["Sb", 0.875, 0.375, 0.1381], ["Sb", 0.625, 0.625, 0.1381], ["Sb", 0.875, 0.875, 0.1381], ["Ga", 0.9976, 0.9994, 0.0883], ["Ga", 0.2569, 0.2449, 0.0946], ["Ga", 0.9967, 0.4998, 0.0933], ["Ga", 0.2491, 0.7513, 0.0905], ["Ga", 0.4916, 0.008, 0.0918], ["Ga", 0.7582, 0.2469, 0.0912], ["Ga", 0.4969, 0.5039, 0.0899], ["Ga", 0.7381, 0.7595, 0.0933], ["Sb", 0.1255, 0.3648, 0.0529], ["Sb", 0.3801, 0.141, 0.0432], ["Sb", 0.1306, 0.8762, 0.0406], ["Sb", 0.359, 0.6208, 0.0404], ["Sb", 0.6319, 0.3756, 0.0472], ["Sb", 0.8706, 0.1199, 0.0391], ["Sb", 0.6078, 0.8775, 0.0477], ["Sb", 0.8792, 0.6418, 0.0505], ["Ga", 0.0297, 0.232, 0.0016], ["Ga", 0.2305, 0.0399, 0.9998], ["Ga", 0.0243, 0.7219, 0.9995], ["Ga", 0.2109, 0.4984, 0.0005], ["Ga", 0.5313, 0.2468, 0.9958], ["Ga", 0.7561, 0.9631, 0.0006], ["Ga", 0.4733, 0.765, 0.9993], ["Ga", 0.7624, 0.5097, 0.0077], ["O", 0.9657, 0.9844, 0.5126], ["O", 0.8477, 0.8463, 0.993], ["O", 0.5567, 0.1152, 0.7173], ["Al", 0.7929, 0.9639, 0.8764], ["O", 0.2395, 0.2651, 0.5089], ["O", 0.6279, 0.5066, 0.9217], ["Lu", 0.7123, 0.49, 0.6054], ["O", 0.7165, 0.8819, 0.7245], ["Lu", 0.5625, 0.6112, 0.5323], ["Al", 0.3831, 0.567, 0.7121], ["Lu", 0.3774, 0.3368, 0.6732], ["O", 0.2068, 0.8383, 0.7487], ["Lu", 0.8869, 0.6303, 0.8195], ["O", 0.1921, 0.7787, 0.5028], ["O", 0.8651, 0.0759, 0.5809], ["O", 0.5942, 0.7875, 0.5627], ["Al", 0.9183, 0.0433, 0.7007], ["O", 0.2719, 0.0181, 0.9454], ["Lu", 0.3102, 0.3381, 0.7719], ["O", 0.6779, 0.2043, 0.6579], ["O", 0.6224, 0.0073, 0.779], ["Al", 0.1877, 0.2115, 0.8541], ["Al", 0.1195, 0.6, 0.884], ["O", 0.04, 0.9717, 0.6928], ["O", 0.7674, 0.3601, 0.7042], ["O", 0.2336, 0.6211, 0.6129], ["Lu", 0.1349, 0.9027, 0.5432], ["Lu", 0.5305, 0.972, 0.8357], ["O", 0.2372, 0.4266, 0.9498], ["O", 0.6185, 0.3702, 0.8597], ["O", 0.8886, 0.9857, 0.8362], ["Lu", 0.4105, 0.5789, 0.6068], ["Al", 0.4693, 0.5628, 0.7958], ["O", 0.1266, 0.1745, 0.6628], ["O", 0.6441, 0.1384, 0.5798], ["O", 0.5426, 0.7099, 0.8852], ["Al", 0.2598, 0.9715, 0.8412], ["O", 0.7559, 0.7419, 0.8137], ["Al", 0.1622, 0.0975, 0.9213], ["O", 0.132, 0.3504, 0.7761], ["Al", 0.9672, 0.6789, 0.7368], ["O", 0.5013, 0.575, 0.7434], ["Al", 0.7592, 0.5668, 0.9145], ["O", 0.8321, 0.2064, 0.5153], ["Lu", 0.4627, 0.2906, 0.8399], ["Al", 0.5945, 0.9657, 0.7239], ["O", 0.1073, 0.1312, 0.7523], ["O", 0.0611, 0.1745, 0.83], ["Al", 0.6484, 0.2545, 0.7063], ["O", 0.0698, 0.4862, 0.5785], ["Lu", 0.9392, 0.6231, 0.5661], ["O", 0.2712, 0.847, 0.5812], ["O", 0.7937, 0.7895, 0.6437], ["O", 0.0952, 0.6574, 0.7126], ["O", 0.9005, 0.0125, 0.7509], ["Lu", 0.2219, 0.6373, 0.5376], ["O", 0.333, 0.6983, 0.7131], ["O", 0.1573, 0.5487, 0.4915], ["O", 0.3372, 0.8875, 0.8756], ["O", 0.0499, 0.4901, 0.9105], ["O", 0.0872, 0.727, 0.5717], ["O", 0.2872, 0.2818, 0.8319], ["Al", 0.6801, 0.4793, 0.8342], ["O", 0.9903, 0.7378, 0.9459], ["Al", 0.534, 0.6136, 0.9269], ["Al", 0.3832, 0.9499, 0.922], ["O", 0.684, 0.7198, 0.4963], ["O", 0.1243, 0.1344, 0.9748], ["O", 0.6842, 0.5691, 0.6628], ["O", 0.6882, 0.236, 0.7591], ["O", 0.595, 0.1229, 0.9806], ["Lu", 0.1046, 0.4841, 0.7359], ["O", 0.7784, 0.3303, 0.5802], ["O", 0.6707, 0.8854, 0.8643], ["Lu", 0.6068, 0.8352, 0.9259], ["O", 0.5867, 0.1556, 0.833], ["Al", 0.1716, 0.1572, 0.5318], ["Lu", 0.8907, 0.9109, 0.603], ["Lu", 0.6532, 0.4922, 0.7195], ["O", 0.8788, 0.8781, 0.9039], ["O", 0.8385, 0.5094, 0.9562], ["O", 0.2305, 0.1055, 0.5764], ["O", 0.1985, 0.3837, 0.6432], ["O", 0.8545, 0.6487, 0.7083], ["Al", 0.328, 0.4706, 0.9099], ["Al", 0.8065, 0.6509, 0.6602], ["Lu", 0.0466, 0.8279, 0.8903], ["O", 0.3939, 0.8595, 0.4833], ["O", 0.5057, 0.4775, 0.5014], ["O", 0.7366, 0.4467, 0.7866], ["Al", 0.6219, 0.7362, 0.8358], ["O", 0.9515, 0.7964, 0.7676], ["O", 0.6082, 0.9511, 0.6664], ["Lu", 0.9618, 0.3546, 0.5593], ["O", 0.0741, 0.5702, 0.9886], ["O", 0.4243, 0.3778, 0.8943], ["Al", 0.2017, 0.7524, 0.7062], ["Al", 0.0781, 0.306, 0.6529], ["O", 0.627, 0.2121, 0.5082], ["O", 0.147, 0.2447, 0.9038], ["O", 0.9169, 0.2871, 0.7647], ["O", 0.1859, 0.8144, 0.6587], ["O", 0.5107, 0.0073, 0.9058], ["Al", 0.6911, 0.2149, 0.8649], ["O", 0.9036, 0.182, 0.6893], ["O", 0.0563, 0.9332, 0.6], ["O", 0.402, 0.6755, 0.5492], ["Lu", 0.4412, 0.8636, 0.5505], ["Al", 0.1863, 0.1524, 0.709], ["Al", 0.0173, 0.0423, 0.8479], ["Lu", 0.8013, 0.8961, 0.7807], ["Lu", 0.8314, 0.1864, 0.6302], ["O", 0.3678, 0.6578, 0.8104], ["O", 0.2608, 0.0333, 0.6996], ["Lu", 0.5576, 0.0951, 0.6379], ["O", 0.2452, 0.0886, 0.8716], ["O", 0.4067, 0.1983, 0.6347], ["O", 0.0118, 0.6717, 0.8594], ["O", 0.3963, 0.5901, 0.9234], ["Al", 0.7256, 0.7483, 0.5476], ["O", 0.463, 0.915, 0.7309], ["O", 0.2991, 0.2381, 0.7185], ["O", 0.5291, 0.0005, 0.5118], ["O", 0.4469, 0.1992, 0.7799], ["Al", 0.1195, 0.3668, 0.9272], ["O", 0.8325, 0.9985, 0.6596], ["Al", 0.8562, 0.794, 0.9448], ["Lu", 0.3838, 0.365, 0.5264], ["O", 0.9805, 0.5667, 0.7711], ["O", 0.5915, 0.5905, 0.823], ["Al", 0.927, 0.1073, 0.5354], ["O", 0.7986, 0.261, 0.8363], ["O", 0.3071, 0.4631, 0.5725], ["Al", 0.7367, 0.8926, 0.6728], ["O", 0.1858, 0.7247, 0.8977], ["O", 0.8701, 0.5769, 0.6207], ["Al", 0.0469, 0.237, 0.7808], ["Al", 0.5397, 0.1148, 0.5424], ["Lu", 0.0679, 0.9377, 0.7581], ["O", 0.9704, 0.2953, 0.619], ["O", 0.5114, 0.3654, 0.9659], ["O", 0.4575, 0.0275, 0.5847], ["O", 0.5437, 0.3552, 0.7027], ["O", 0.3719, 0.3644, 0.4606], ["Al", 0.6261, 0.0904, 0.93], ["O", 0.4333, 0.2132, 0.5502], ["O", 0.699, 0.965, 0.9493], ["O", 0.5224, 0.8138, 0.8106], ["Al", 0.7203, 0.2284, 0.5497], ["O", 0.3524, 0.9765, 0.801], ["O", 0.0363, 0.2014, 0.5397], ["O", 0.7881, 0.5385, 0.864], ["Al", 0.8987, 0.3098, 0.7123], ["O", 0.0561, 0.0195, 0.899], ["O", 0.2409, 0.5289, 0.8735], ["O", 0.573, 0.6908, 0.9683], ["O", 0.5495, 0.5057, 0.5839], ["O", 0.1182, 0.9453, 0.8274], ["Al", 0.5595, 0.3683, 0.9158], ["O", 0.931, 0.4921, 0.5174], ["O", 0.285, 0.4724, 0.73], ["O", 0.7347, 0.6056, 0.5589], ["Al", 0.5865, 0.1498, 0.7777], ["Al", 0.1857, 0.7583, 0.611], ["O", 0.4405, 0.4256, 0.8015], ["O", 0.4363, 0.8504, 0.9544], ["Al", 0.7872, 0.3088, 0.7884], ["Lu", 0.3795, 0.8019, 0.7674], ["O", 0.4098, 0.5113, 0.6645], ["O", 0.0149, 0.3509, 0.964], ["O", 0.7548, 0.7059, 0.9263], ["Al", 0.3639, 0.1392, 0.5888], ["O", 0.6103, 0.2312, 0.9108], ["O", 0.1642, 0.0435, 0.4987], ["Lu", 0.1586, 0.992, 0.648], ["Lu", 0.3474, 0.6993, 0.8727], ["O", 0.8565, 0.791, 0.5583], ["Al", 0.1905, 0.4809, 0.6052], ["Al", 0.9819, 0.4947, 0.9576], ["O", 0.7354, 0.0895, 0.8901], ["Lu", 0.3844, 0.0663, 0.7419], ["O", 0.0205, 0.3735, 0.6962]]}, "definitions": "The barrier for holes is the channel's valence edge less the insulator's, and that for electrons is the insulator's conduction edge less the channel's. By our own rule, the glass's valence edge passes over one filled level for every 20 anions, which in oxides usually puts it 0.2 to 0.7 eV under the highest, and with nitrogen can put it further. Its conduction edge passes over up to as many empty levels that are spread over fewer than ten atoms.", "run_times": ["r²SCAN and HSE06 on the channel's crystal in our DFT code (8 atoms): 64 s on 16 vCPUs (AMD EPYC).", "melt, quench and vibrations of the glass with PET-MAD, 6 runs (115 atoms): 1,601 to 2,385 s each on 4 vCPUs (AMD EPYC, Intel Xeon).", "r²SCAN relaxation of the glass in our DFT code, 6 runs (115 atoms): 140 to 464 s each on 16 vCPUs (AMD EPYC, Intel Xeon).", "levels of the glass in our DFT code, once with HSE06 and twice with dielectric-dependent PBE0, 6 runs (115 atoms): 364 to 655 s each on 16 vCPUs (AMD EPYC, Intel Xeon).", "melt and quench of the insulator on the channel with PET-MAD, 10 runs (270 atoms): 720 to 1,387 s each on 16 vCPUs (AMD EPYC, Intel Xeon).", "r²SCAN relaxation of the stack in our DFT code, 10 runs (270 atoms): 341 to 865 s each on 16 vCPUs (AMD EPYC, Intel Xeon)."]}